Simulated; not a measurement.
{"formula": "AgPd3Se6", "space_group": "R3", "property": "relaxed structure and formation energy", "method": {"name": "r²SCAN", "program": "dft", "known_error": "On compounds other than oxides and halides in our tests, it missed measured formation enthalpies by 0.06 eV per atom and volumes by 1.6% on average. Its competing phases and elements may have used any of our builds. Put on one zero, their energies agreed within 0.13 meV per atom in nine of ten, but about one magnetic run in fifty ended in another state."}, "notes": ["A learned potential took the relaxation's first steps, and DFT finished it. No distortion of lower symmetry was looked for, except any that an order of spins or orbitals brings, so the crystal may be unstable against one.", "The hull is built from a list of measured and predicted phases of these elements, in the same method. Most of those were relaxed by a learned potential and then loosely by DFT, which in a few left the potential's cell as it was.", "In our tests the cohesive energies of 22 transition metals missed by 0.4 eV per atom on average, and a compound carries its elements' errors in proportion.", "The states at the Fermi level are averaged over about 0.1 eV.", "A label such as Pd1 counts that element's sites, in the structure's order.", "The formation energy is relative to fcc Ag, fcc Pd (ferromagnetic in r²SCAN, unlike the real metal; the moments lower that metal by about 10 meV per Pd atom) and trigonal Se.", "Our list of phases has no other structure of this formula, so none was compared."], "structure": {"cell": {"a": 6.552, "c": 16.97}, "sites": [["Ag", "3a", 0, 0, 0], ["Pd", "3a", 0, 0, 0.2011], ["Pd", "3a", 0, 0, 0.5125], ["Pd", "3a", 0, 0, 0.7083], ["Se", "9b", 0.0037, 0.6898, 0.1085], ["Se", "9b", 0.0482, 0.3603, 0.2726]], "relaxed_in": "r²SCAN", "before_relaxation": {"source": "a calculated one from the Alexandria database", "space_group": "R3", "cell": {"a": 6.642, "c": 16.864}, "sites": [["Ag", "3a", 0, 0, 0], ["Pd", "3a", 0, 0, 0.204], ["Pd", "3a", 0, 0, 0.5129], ["Pd", "3a", 0, 0, 0.7117], ["Se", "9b", 0.0041, 0.6917, 0.11], ["Se", "9b", 0.0496, 0.3613, 0.2748]]}}, "values": {"formation_energy_eV_per_atom": -0.209, "energy_above_hull_meV_per_atom": 96, "cohesive_energy_eV_per_atom": 3.24, "band_gap_eV": 0.0, "states_at_fermi_level_per_eV_per_atom": 0.46, "unenhanced_sommerfeld_coefficient_mJ_per_K2_per_mol_of_atoms": 1.08, "density_g_per_cm3": 7.11, "volume_Å3_per_atom": 21.03, "magnetic_order": "none", "dimensions_of_bonding": 3, "is_polar": true, "nearest_neighbours_Å": {"Pd–Se": 2.51, "Ag–Se": 2.63}, "neighbours": {"Ag": "6 Se (3 at 2.63 and 3 at 2.75 Å) [AgSe₆ octahedron, angles 80 to 106°]", "Pd1": "6 Se (3 at 2.53 and 3 at 2.58 Å) [PdSe₆ octahedron, angles 82 to 99°]", "Pd2": "6 Se (3 at 2.51 and 3 at 2.54 Å) [PdSe₆ octahedron, angles 84 to 100°]", "Pd3": "6 Se (3 at 2.54 and 3 at 2.60 Å) [PdSe₆ octahedron, angles 80 to 102°]", "Se1": "3 Pd (2 at 2.54 and 1 at 2.58 Å) and 1 Ag at 2.75 Å", "Se2": "3 Pd (1 at 2.51, 1 at 2.53 and 1 at 2.60 Å) and 1 Ag at 2.63 Å"}, "shortest_distances_of_other_pairs_Å": {"Pd–Pd": 3.32, "Ag–Pd": 3.41}, "lowest_mixture_of_other_formulas": [{"formula": "PdSe2", "space_group": "Pbca", "share_of_atoms": 0.75, "formation_energy_eV_per_atom": -0.325, "structure_is_from": "the Materials Project"}, {"formula": "Ag2Pd3Se4", "space_group": "P2_1/c", "share_of_atoms": 0.15, "formation_energy_eV_per_atom": -0.317, "structure_is_from": "our own calculations"}, {"formula": "Ag2Se", "space_group": "P2_12_12_1", "share_of_atoms": 0.1, "formation_energy_eV_per_atom": -0.132, "structure_is_from": "the Materials Project"}], "energy_above_that_mixture_meV_per_atom": 96}, "notes_on_the_results": {"notes": ["Through its 6 Se, Ag shares a face with 1 Pd, edges with 3 Pd, and corners with 9 Pd. Through its 6 Se, Pd1 shares a face with 1 Ag, edges with 3 Pd, and corners with 3 Ag and 6 Pd (Pd–Se–Pd 131 to 138°). Through its 6 Se, Pd2 shares a face with 1 Pd, edges with 3 Pd, and corners with 6 Ag and 3 Pd (Pd–Se–Pd 122°). Through its 6 Se, Pd3 shares a face with 1 Pd, edges with 3 Ag, and corners with 9 Pd (Pd–Se–Pd 122 to 138°).", "No lower state came from starting with parallel or opposed spins."]}, "run_times": {"relaxation_and_ground_state": ["The learned potential PET-MAD, first guess at the structure, which DFT may not use (10 atoms): 14 s on 4 vCPUs (AMD EPYC).", "r²SCAN single point, 7 runs (10 atoms): from 26 s (50 k-points, spin-polarised) to 49 s (162 k-points, spin-polarised, light settings) on 4 vCPUs (Intel Xeon), summing to 4.6 min.", "r²SCAN single point, 5 runs: from 21 s (10 atoms, 432 k-points) to 2.1 min (20 atoms, 108 k-points, spin-polarised, light settings) on 16 vCPUs (Intel Xeon), summing to 5.0 min.", "r²SCAN relaxation (10 atoms, 6×6×6 k-mesh, 6 steps): 25 s on 16 vCPUs (Intel Xeon).", "r²SCAN single point with band energies (10 atoms, 6×6×6 k-mesh, bands at 172 k-points): 27 s on 16 vCPUs (Intel Xeon).", "Together these used 1.9 vCPU-hours."]}}